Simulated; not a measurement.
{"formula": "Ba(OCN)I", "space_group": "Pnma", "property": "Seebeck coefficient against doping and temperature", "of": {"carriers": "electrons"}, "method": {"name": "Boltzmann equation at a constant relaxation time, on HSE06's bands with spin–orbit coupling, as our own script fitted them to its levels and r²SCAN's", "program": "The DFT code and BoltzTraP2 26.3.1", "known_error": "In our only tests with gaps over 1 eV in r²SCAN, on three oxides and TiCoSb, whose gaps reach 2.2 eV, it fell short of all 14 measured coefficients, typically by a third."}, "notes": ["BoltzTraP2 interpolated the bands from 66 k-points that symmetry leaves distinct, and misses further points near the edges by about 3 meV.", "Each mass is that of one parabolic band with as many electrons and the same conductivity or Seebeck coefficient.", "The values without an axis are for grains of all orientations side by side.", "While one sign of carrier conducts, the coefficient depends on how the relaxation time changes with energy, and not on its length. The second set of values has scattering in proportion to the density of states, which in doped crystals missed measurements by more, nearly always falling short, and sometimes had the wrong sign.", "The highest power factor is sought among the dopings of 10¹⁷ to 10²¹ per cm³ that give the coefficient the carriers' own sign, and leave the Fermi level within 0.5 eV of the gap.", "Doping only moves the Fermi level in the static crystal's bands, which is crude at 10²¹ per cm³. Phonon drag and polarons are left out, and whether the crystal can be so doped or so heated isn't calculated.", "The remaining notes are on the crystal's structure and ground state.", "The gap in r²SCAN is typically 20 to 30% too narrow, by our tests.", "With spin–orbit coupling a gap in r²SCAN is usually too narrow, so it needn't be nearer the real one than the gap without."], "values": {"net_doping_per_cm3": [1e+18, 1e+19, 1e+20, 1e+21], "seebeck_coefficient_microvolt_per_K": {"300 K": [-488, -294, -129, -47], "600 K": [-597, -400, -214, -89], "900 K": [-669, -472, -280, -126]}, "seebeck_coefficient_with_scattering_by_density_of_states_microvolt_per_K": {"300 K": [-421, -229, -74, 23], "600 K": [-515, -318, -133, 6], "900 K": [-577, -380, -187, -26]}, "seebeck_coefficient_by_axis_microvolt_per_K": {"a": {"300 K": [-492, -298, -130, -19], "600 K": [-589, -392, -203, -67], "900 K": [-654, -456, -264, -111]}, "b": {"300 K": [-491, -297, -134, -49], "600 K": [-606, -409, -223, -87], "900 K": [-675, -477, -285, -121]}, "c": {"300 K": [-477, -282, -110, -83], "600 K": [-573, -376, -191, -130], "900 K": [-666, -468, -281, -162]}}, "conductivity_over_relaxation_time_1e18_per_ohm_m_s": {"300 K": [0.038, 0.38, 3.8, 23], "600 K": [0.034, 0.34, 3.2, 21], "900 K": [0.026, 0.26, 2.5, 18]}, "conductivity_over_relaxation_time_by_axis_1e18_per_ohm_m_s": {"a": {"300 K": [0.024, 0.24, 2.4, 11], "600 K": [0.021, 0.21, 2.0, 10], "900 K": [0.015, 0.15, 1.4, 9.0]}, "b": {"300 K": [0.068, 0.68, 6.9, 51], "600 K": [0.063, 0.63, 6.1, 43], "900 K": [0.051, 0.5, 4.9, 36]}, "c": {"300 K": [0.023, 0.22, 2.1, 6.3], "600 K": [0.017, 0.17, 1.5, 8.0], "900 K": [0.012, 0.12, 1.1, 8.1]}}, "fermi_level_above_the_conduction_band_bottom_eV": {"300 K": [-0.08, -0.02, 0.08, 0.26], "600 K": [-0.22, -0.1, 0.03, 0.23], "900 K": [-0.4, -0.22, -0.04, 0.19]}, "conductivity_mass_in_electron_masses": {"300 K": [0.74, 0.74, 0.74, 1.2], "600 K": [0.84, 0.84, 0.88, 1.4], "900 K": [1.1, 1.1, 1.1, 1.6]}, "seebeck_mass_in_electron_masses": {"300 K": [0.96, 0.97, 1.1, 1.6], "600 K": [1.1, 1.1, 1.2, 1.6], "900 K": [1.3, 1.3, 1.3, 1.6]}, "highest_power_factor_over_relaxation_time_1e10_W_per_m_K2_s": {"300 K": 6.3, "600 K": 17, "900 K": 29}, "doping_at_that_power_factor_per_cm3": {"300 K": 1e+20, "600 K": 4e+20, "900 K": 7e+20}, "seebeck_coefficient_at_that_power_factor_microvolt_per_K": {"300 K": -120, "600 K": -130, "900 K": -149}, "gap_of_these_bands_eV": 5.34}, "structure": {"cell": {"a": 8.58, "b": 4.652, "c": 11.952}, "sites": [["Ba", "4c", 0.2375, 0.25, 0.1517], ["C", "4c", 0.1174, 0.25, 0.4489], ["O", "4c", 0.069, 0.25, 0.3538], ["N", "4c", 0.1627, 0.25, 0.5427], ["I", "4c", 0.0904, 0.25, 0.8567]], "relaxed_in": "r²SCAN", "starting_structure": "a calculated one from the Open Quantum Materials Database"}, "ground_state": {"method": "r²SCAN", "program": "dft", "energy_above_hull_meV_per_atom": 45, "magnetic_order": "none"}, "notes_on_the_results": {"notes": ["The bands are r²SCAN's, corrected by a fit to HSE06's own levels at 48 k-points. Near the edges the fit misses a point that is left out of it by about 14 meV, on average.", "The bands have a gap of 5.34 eV, against a gap of 4.80 eV in r²SCAN with spin–orbit coupling.", "Within 0.3 eV of their bottom, the conduction bands have minima at Γ (one valley), at Γ (one valley, 0.06 eV higher) and at a point near k = (0.5, 0.32, 0) (2 valleys, 0.26 eV higher). Here k is in the reciprocal axes of the conventional cell. Near the conduction band's bottom the fit misses one of HSE06's own levels by 64 meV, so a valley there may be only the fit's, and the electrons' masses and coefficients may be well off. Valleys with a barrier of under 15 meV between them count as one."]}, "run_times": {"this_property": ["r²SCAN+SOC single point with band energies, 4 runs (20 atoms, 24 k-points): from 21 s (bands at 26 k-points) to 48 s (bands at 50 k-points) on 16 vCPUs, summing to 2.0 min.", "Gaussian-process model of a hybrid's correction to the bands, 4 runs: 1 to 3 s each on 4 vCPUs (Intel Xeon), summing to 8 s.", "HSE06+SOC single point with band energies, 4 runs (20 atoms, 8 k-points, light settings): from 1.8 min (bands at 9 k-points) to 4.6 min (bands at 12 k-points) on 32 vCPUs (Intel Xeon), summing to 12 min.", "BoltzTraP2, band interpolation and Boltzmann transport (20 atoms, 20 bands, 66 irreducible k-points): 5 s on 4 vCPUs (Intel Xeon).", "BoltzTraP2, band interpolation and search for valleys (20 atoms, 20 bands, 66 irreducible k-points): 3 s on 4 vCPUs (Intel Xeon).", "Together these used 6.8 vCPU-hours."]}}